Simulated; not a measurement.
{"formula": "CdMnI4", "space_group": "C2/m", "property": "refractive index and optical absorption", "method": {"name": "r²SCAN+U+rVV10 by independent particles, moved to HSE06's gap, without excitons, local fields, phonons or spin–orbit coupling", "program": "dft", "known_error": "We have no test on magnets, and in our tests on 54 other crystals with direct gaps over 1.2 eV, it missed the refractive index measured below the gap by 3% on average."}, "notes": ["In a magnet one shift for all transitions is crude, and those within an ion's own shell, which colour many such crystals, are missing. Local fields would lower the index and the absorption most for light polarised perpendicular to its layers. In our tests on four layered semiconductors, that index less the one within the layers was 0.2 to 0.6 too high, so a large birefringence may be half the real one, and a small one many times too small or of the wrong sign. If p, d or f levels of I form a band edge, spin–orbit coupling mixes them, which can brighten a weak or forbidden transition, though not one that parity forbids, and can shrink the spread between polarisations.", "Spin–orbit coupling, which is left out, narrows the band gap by an estimated 0.15 eV, and may move the onsets by as much.", "The onsets share the error of HSE06's gap. We have no test on such magnets, and in our tests on 44 magnetic insulators of 3d metals HSE06 missed the measured gap by 0.7 eV on average.", "The remaining notes are on the crystal's structure and ground state.", "In our tests on five chlorides and bromides, the gap in r²SCAN with a U was up to 1.5 eV too narrow.", "With spin–orbit coupling a gap in r²SCAN+U+rVV10 is usually too narrow, so it needn't be nearer the real one than the gap without.", "r²SCAN+U+rVV10 can choose the wrong magnetic order, or give one to a crystal that really has none."], "values": {"refractive_index_at_long_wavelengths": 2.21, "electronic_permittivity": 4.87, "refractive_index_at_589_nm": 2.31, "refractive_index_at_589_nm_by_polarisation": {"perpendicular to the bc plane": 2.27, "along b": 2.32, "along c": 2.33}, "birefringence_at_long_wavelengths": 0.049, "birefringence_at_589_nm": 0.06, "abbe_number": 16, "onset_of_direct_absorption_at_1_per_μm_eV": 3.51, "onset_above_band_gap_eV": 0.61, "onset_of_direct_absorption_at_10_per_μm_eV": 4.12, "direct_absorption_at_589_nm_per_μm": 0, "efficiency_of_an_ideal_solar_cell_0.5_μm_thick_by_direct_absorption_percent": 1.4}, "structure": {"cell": {"a": 15.557, "b": 4.194, "c": 7.28, "beta": 117.92}, "sites": [["Cd", "2a", 0, 0, 0], ["Mn", "2d", 0, 0.5, 0.5], ["I", "4i", 0.1225, 0, 0.7827], ["I", "4i", 0.3761, 0, 0.7031]], "relaxed_in": "r²SCAN+U+rVV10 (U = 1.7 eV on Mn)", "starting_structure": "a calculated one, made by putting other elements into a structure from the Materials Project or the Crystallography Open Database and relaxing it with the learned potential PET-OMat"}, "ground_state": {"method": "r²SCAN+U+rVV10", "program": "dft", "energy_above_hull_meV_per_atom": 3, "magnetic_order": "antiferromagnetic"}, "notes_on_the_results": {"notes": ["Every transition is moved up by 0.52 eV, which makes the least direct gap 3.18 eV, as in HSE06. The band gap in HSE06 is 2.90 eV, and without phonons nothing is absorbed between the two.", "The transition across r²SCAN+U+rVV10's least direct gap is forbidden or nearly so: its Kane energy 2|p|²/m is under 0.01 eV. The first transition at that point whose mean Kane energy is 1 eV or more lies 0.43 eV higher.", "Direct absorption that is under 1 per μm, but can still matter in a thick piece, begins at the least direct gap of 3.18 eV.", "Some polarisation reaches 1 per μm at 3.35 eV, and at 3.59 eV all of them do, a spread of 0.24 eV. The first polarisation lies at 21° from a and the last along b, 90° apart.", "Up to 10 eV, the mean ε₂, smoothed by 0.1 eV, has peaks of 5.8 at 5.0 eV and 8.5 at 6.7 eV.", "Sunlight (AM1.5G) offers 2.4 mA/cm² above the band gap of 2.90 eV, of which a film 500 nm thick on a mirror, with no reflection at its front, absorbs 0.6 by direct transitions. With only the radiative loss of a perfect absorber with that gap, a film's efficiency would be 1.4%."]}, "run_times": {"this_property": ["HSE06 single point with band energies (12 atoms, 24 k-points, bands at 6 k-points, spin-polarised): 92 s on 16 vCPUs (AMD EPYC).", "r²SCAN+U+rVV10 single point with independent-particle optics (12 atoms, 120 k-points, 60-point k-mesh for the optics, 185 bands, k·p interpolation between the k-points, spin-polarised): 3.2 min on 16 vCPUs (Intel Xeon).", "r²SCAN+U+rVV10 single point with independent-particle optics (12 atoms, 120 k-points, 1 k-point for the optics, 39 empty bands, spin-polarised): 88 s on 16 vCPUs (Intel Xeon).", "Together these used 99 vCPU-minutes."]}}